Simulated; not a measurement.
{"subject": "Diffusion of one Mn adatom at a B step (with a triangular microfacet) of Ni(111)", "series": ["Adatoms at a B step (with a triangular microfacet) of Ni(111), in which the adatom changes", "Mn adatoms at a B step (with a triangular microfacet) of metals' close-packed faces, in which the substrate's metal changes"], "substrate": "The cell has Ni₉₆ and one adatom, in 10.05 × 11.79 Å at 90°, and is 24.6 Å high. It was cut from the fcc crystal (a = 3.554 Å in RPBE), with close-packed rows along x, and its lowest 48 atoms are held. The slab is the vicinal (3 3 2) face, whose straight steps have no kinks and lie only five or six rows apart. In RPBE the slab's moments of over 0.3 μB are all parallel. The clean slab was relaxed in each semilocal method, also from one random shake, which found nothing lower by over 0.02 eV. No other reconstruction was tried, whatever the real face does.", "method": {"RPBE": "Plane-wave PAW in the DFT code, with a cutoff of 420 eV (the middle of a smooth one), 3 × 3 k-points centred on Γ, Gaussian smearing of 0.15 eV extrapolated to zero, and a dipole correction. Spin is collinear, with a free moment. Each site and saddle is converged to 0.03 eV/Å on DFT's own forces, and each saddle's DFT curvature along its path is negative or nearly zero, unless a doubt says otherwise. Forces had an SCF tolerance of 1e-6 eV an atom, which is looser than the default. Each energy had the default, and the program's search for lower electronic states. In a magnetic slab that search keeps the order of the slab's moments.", "r²SCAN+rVV10": "Converged in the same way at its own lattice constant (-2.5%), with a cutoff of 510 eV. Its points began at RPBE's, and it had no search of its own for other sites or paths.", "search": "The learned potential PET-OMat-S v1.0.0, corrected to this case's 29 RPBE points, proposed the structures. From 17 unlike places it found 6 sites and traced 5 paths between sites, and 3 exchanges with one surface atom, of which DFT followed the lowest if it came within about 0.6 eV of the hops. Every energy here is DFT's, but which sites a saddle joins, and the stability of each point in other directions, rest on that corrected potential.", "left_out": "The energies have no zero-point or thermal part, and no spin–orbit coupling. The cell is neutral, and the surface has no defects but those named."}, "known_errors": ["Against 5 measured barriers along steps, r²SCAN+rVV10's median error is 35% (0.27 eV), and against 10 measured Ehrlich–Schwoebel barriers it is 0.15 eV (120% of their mean size), with 0.68 eV the worst. PBEsol's are 39% and 136%, and RPBE's 30% and 98%. Always guessing the median measured value would err by 18% and 0.05 eV (44%), so both miss our marks. It was noticed afterwards that one measured descent probably counts from a trap at the step's brink. Counted so, r²SCAN+rVV10's median error falls to 0.10 eV (85%), which still misses. Real steps have kinks, at which descent can be easier. On flat faces, mostly of metals, r²SCAN+rVV10's barriers have a median error of 26% against 87 measurements, which misses our mark of 20%.", "Against 26 measured adsorption energies of metal atoms, nearly all on metals, r²SCAN+rVV10's median error is 26% (0.53 eV; always guessing the measured median gives 15%), and it binds too strongly in 21. That misses our mark of 10%.", "A harder search from other starts, begun on another potential, was made for 7 random cases of this sort (1 slower one had not ended, and may do worse). It changed none of 27 barriers by over 0.03 eV, and 1 more had a value in only one of the searches. Rearranged structures are only met by chance, and it met one over 0.1 eV below the usual search's lowest in none of those cases.", "In 4 random cases at steps, one more layer with a finer k-mesh and more vacuum changed barriers by a mean of 0.02 eV (4% of their mean size) and at most 0.05 eV, and adsorption energies by a mean of 0.01 eV (1% or less of their mean size) and at most 0.01 eV. It changed one case's Ehrlich–Schwoebel barriers by more, from +0.09 to -0.06 eV by a hop, and from -0.07 to -0.16 by exchange. Wider terraces weren't tried. "], "meanings": "An adsorption energy is from the clean slab and the free atom, and is negative where the atom binds. The terrace's hop runs along the step, between the first and second rows behind the edge's own. A barrier for descending counts from the lowest site at the brink, or from the terrace's if the brink has none. An Ehrlich–Schwoebel barrier is the descent's saddle less that of the terrace's hop. In an exchange the adatom takes the place of an atom of the edge, and pushes it out to the step's foot. Exchange on the terrace and along the foot isn't covered, though on some (100) faces it is the terrace's easier move.", "energies_eV": {"barrier for hopping on the terrace": {"RPBE": 0.063, "r²SCAN+rVV10": 0.077}, "barrier for hopping along the step's foot": {"RPBE": 0.188, "r²SCAN+rVV10": 0.178}, "barrier for descending by a hop": {"RPBE": 0.616, "r²SCAN+rVV10": 0.663}, "Ehrlich–Schwoebel barrier, by a hop": {"RPBE": 0.605}, "barrier for descending by exchange": {"RPBE": 0.351, "r²SCAN+rVV10": 0.444}, "Ehrlich–Schwoebel barrier, by exchange": {"RPBE": 0.34}, "energy at the step's foot, from the terrace": {"RPBE": -0.572}, "adsorption energy at the step's foot": {"RPBE": -3.411, "r²SCAN+rVV10": -3.998}}, "rates_per_second": {"about": "At 25, 100, 250 and 400 °C, for crossing one copy of that saddle from the site that its barrier counts from, by transition-state theory with no tunnelling or recrossing. Every method takes RPBE's prefactors, which treat the adatom alone, on a held slab, as a quantum harmonic oscillator. The prefactors haven't been checked against measurements, and an error of 0.1 eV in a barrier changes a rate 49-fold at 25 °C and 5.6-fold at 400 °C.", "hopping on the terrace": {"prefactor": "1.7e12, 1.7e12, 1.7e12, 1.7e12 (from vibrations of 2.2, 2.4 and 5.9 THz at the site, and 3.1 and 6.0 THz across the saddle)", "RPBE": "1.5e11, 2.4e11, 4.2e11, 5.7e11", "r²SCAN+rVV10": "8.5e10, 1.6e11, 3.1e11, 4.5e11"}, "hopping along the step's foot": {"prefactor": "1.8e12, 1.8e12, 1.8e12, 1.8e12 (from vibrations of 2.2, 3.9 and 5.4 THz at the site, and 4.9 and 5.5 THz across the saddle)", "RPBE": "1.2e9, 5.1e9, 2.7e10, 6.9e10", "r²SCAN+rVV10": "1.7e9, 7.0e9, 3.4e10, 8.2e10"}, "descending by a hop": {"prefactor": "2.0e12, 2.0e12, 1.9e12, 1.9e12 (from vibrations of 2.0, 2.7 and 5.9 THz at the site, and 3.0 and 5.4 THz across the saddle)", "RPBE": "7.6e1, 9.4e3, 2.3e6, 4.8e7", "r²SCAN+rVV10": "1.2e1, 2.2e3, 8.0e5, 2.1e7"}, "descending by exchange": {"prefactor": "1.7e12, 1.7e12, 1.7e12, 1.7e12 (assumed to be that for hopping on the terrace, so these rates may be tenfold off or more)", "RPBE": "2.0e6, 3.1e7, 7.1e8, 4.0e9", "r²SCAN+rVV10": "5.3e4, 1.7e6, 9.0e7, 8.1e8"}}, "sites_and_saddles_in_RPBE": {"terrace site": {"nearest_neighbours_A": "2 Ni at 2.41, 1 Ni at 2.42", "distance_beyond_the_edge's_row_A": -3.59, "height_over_the_edge's_row_A": 1.98, "most_displaced_atom_of_the_slab": "Ni, by 0.04 Å", "adatom's_Bader_charge_e": 0.52, "adatom's_Hirshfeld_moment_muB_along_the_top_layer's": 4.38, "change_in_the_work_function_eV": -0.51, "atoms_around_the_adatom_A": "Mn 0.00 0.00 0.00; Ni -1.29 -0.36 -2.00; Ni 1.29 -0.36 -2.00; Ni 0.00 1.81 -1.61; Ni 0.00 -2.47 -2.34; Ni -2.51 1.77 -1.61; Ni 2.51 1.77 -1.61; Ni 0.00 0.73 -3.88"}, "saddle on the terrace": {"energy_over_the_terrace_site_eV": 0.063, "nearest_neighbours_A": "2 Ni at 2.35, 1 Ni at 2.78", "distance_beyond_the_edge's_row_A": -3.17, "height_over_the_edge's_row_A": 1.97, "most_displaced_atom_of_the_slab": "Ni, by 0.08 Å", "adatom's_Bader_charge_e": 0.52, "adatom's_Hirshfeld_moment_muB_along_the_top_layer's": 4.41, "change_in_the_work_function_eV": -0.52, "adatom's_rough_share_of_the_motion_along_the_path": 0.98, "atoms_around_the_adatom_A": "Mn 0.00 0.00 0.00; Ni -0.70 1.42 -1.73; Ni 0.62 -0.80 -2.12; Ni 1.81 1.34 -1.63; Ni -1.90 -0.75 -2.00; Ni 0.59 3.47 -1.38; Ni 3.11 -0.76 -2.06; Ni -0.66 -2.89 -2.43; Ni -3.19 1.37 -1.69; Ni -0.67 0.32 -3.96"}, "site at the brink": {"energy_over_the_terrace_site_eV": 0.053, "nearest_neighbours_A": "2 Ni at 2.39, 1 Ni at 2.48", "distance_beyond_the_edge's_row_A": -1.51, "height_over_the_edge's_row_A": 1.96, "most_displaced_atom_of_the_slab": "Ni, by 0.05 Å", "adatom's_Bader_charge_e": 0.5, "adatom's_Hirshfeld_moment_muB_along_the_top_layer's": 4.39, "change_in_the_work_function_eV": -0.51, "atoms_around_the_adatom_A": "Mn 0.00 0.00 0.00; Ni 1.30 -0.29 -1.99; Ni -1.30 -0.29 -1.99; Ni 0.00 1.85 -1.65; Ni 0.00 -2.39 -2.31; Ni -2.50 1.82 -1.64; Ni 2.50 1.82 -1.64; Ni 0.00 0.84 -3.86; Ni -2.52 -2.40 -2.34; Ni 2.52 -2.40 -2.34"}, "saddle of the descent by a hop": {"energy_over_the_terrace_site_eV": 0.668, "nearest_neighbours_A": "2 Ni at 2.35", "distance_beyond_the_edge's_row_A": 1.04, "height_over_the_edge's_row_A": 1.68, "most_displaced_atom_of_the_slab": "Ni, by 0.05 Å", "adatom's_Bader_charge_e": 0.44, "adatom's_Hirshfeld_moment_muB_along_the_top_layer's": 4.57, "change_in_the_work_function_eV": -0.46, "adatom's_rough_share_of_the_motion_along_the_path": 0.98, "atoms_around_the_adatom_A": "Mn 0.00 0.00 0.00; Ni -1.30 -0.72 -1.82; Ni 1.31 -0.72 -1.82; Ni 0.00 -2.80 -2.12; Ni 0.00 0.46 -3.55; Ni -3.77 -0.72 -1.82; Ni 3.77 -0.72 -1.82"}, "saddle of the descent by exchange": {"energy_over_the_terrace_site_eV": 0.403, "nearest_neighbours_A": "1 Ni at 2.35, 2 Ni at 2.42", "distance_beyond_the_edge's_row_A": -0.77, "height_over_the_edge's_row_A": 1.55, "most_displaced_atom_of_the_slab": "Ni, by 0.92 Å, with its neighbours 2 Ni at 2.34, 1 Mn at 2.35, 2 Ni at 2.53 Å", "adatom's_Bader_charge_e": 0.48, "adatom's_Hirshfeld_moment_muB_along_the_top_layer's": 4.2, "change_in_the_work_function_eV": -0.33, "adatom's_rough_share_of_the_motion_along_the_path": 0.28, "atoms_around_the_adatom_A": "Mn 0.00 0.00 0.00; Ni 0.00 1.95 -1.32; Ni -1.30 -1.13 -1.70; Ni 1.30 -1.13 -1.71; Ni -2.36 1.03 -1.36; Ni 2.36 1.03 -1.36; Ni 0.00 0.09 -3.45; Ni 0.00 -3.21 -2.07; Ni -1.31 2.23 -3.24; Ni 1.31 2.23 -3.24"}, "site at the step's foot": {"energy_over_the_terrace_site_eV": -0.572, "nearest_neighbours_A": "1 Ni at 2.46, 1 Ni at 2.48, 1 Ni at 2.49, 1 Ni at 2.58, 1 Ni at 2.59", "distance_beyond_the_edge's_row_A": 2.28, "height_over_the_edge's_row_A": 0.04, "most_displaced_atom_of_the_slab": "Ni, by 0.05 Å", "adatom's_Bader_charge_e": 0.55, "adatom's_Hirshfeld_moment_muB_along_the_top_layer's": 4.17, "change_in_the_work_function_eV": -0.2, "atoms_around_the_adatom_A": "Mn 0.00 0.00 0.00; Ni 0.01 -1.07 -2.22; Ni -1.25 1.10 -1.84; Ni 1.28 1.09 -1.84; Ni -1.23 -2.23 -0.40; Ni 1.26 -2.23 -0.40; Ni -2.50 -1.04 -2.15; Ni 2.53 -1.04 -2.15; Ni 0.01 3.19 -1.45"}, "saddle along the step's foot": {"energy_over_the_terrace_site_eV": -0.385, "nearest_neighbours_A": "1 Ni at 2.31, 1 Ni at 2.36, 2 Ni at 2.66", "distance_beyond_the_edge's_row_A": 2.22, "height_over_the_edge's_row_A": 0.05, "most_displaced_atom_of_the_slab": "Ni, by 0.15 Å", "adatom's_Bader_charge_e": 0.58, "adatom's_Hirshfeld_moment_muB_along_the_top_layer's": 4.22, "change_in_the_work_function_eV": -0.22, "adatom's_rough_share_of_the_motion_along_the_path": 0.95, "atoms_around_the_adatom_A": "Mn 0.00 0.00 0.00; Ni 0.00 1.23 -1.96; Ni 0.00 -2.32 -0.40; Ni -1.24 -0.98 -2.14; Ni 1.25 -0.98 -2.14; Ni -2.50 1.13 -1.82; Ni 2.50 1.13 -1.82; Ni -2.49 -2.18 -0.40; Ni 2.49 -2.18 -0.40; Ni -1.26 3.26 -1.48; Ni 1.27 3.26 -1.48; Ni 0.00 0.03 -4.12; Ni 0.00 -3.19 -2.63"}}, "clean_surface": {"work_function_eV": {"RPBE": 4.65, "r²SCAN+rVV10": 4.72}, "largest_Hirshfeld_moment_of_an_atom_muB": {"RPBE": 0.78, "r²SCAN+rVV10": 0.9}}, "free_atom": {"moment_muB": {"RPBE": 5.0, "r²SCAN+rVV10": 5.0}}, "run_times": ["r²SCAN+rVV10 relaxation of a bulk metal in the DFT code (1 atoms): 9 s on 8 vCPUs (AMD EPYC).", "r²SCAN+rVV10 relaxation of a clean slab (96 atoms): 1,199 s on 16 vCPUs (AMD EPYC).", "RPBE relaxation of a bulk metal in the DFT code (1 atoms): 8 s on 8 vCPUs (AMD EPYC).", "RPBE relaxation of a clean slab, 2 runs (96 atoms): 97 to 498 s each on 16 vCPUs (AMD EPYC).", "search for sites and paths on the learned potential PET-OMat-S v1.0.0 (97 atoms): 157 s on 8 vCPUs (Intel Xeon).", "RPBE single points that steer the search in the DFT code, 6 runs (97 atoms): 24 to 34 s each on one H100.", "search for sites and paths on the learned potential PET-OMat-S v1.0.0, corrected to the DFT points so far, 3 runs (97 atoms): 215 to 354 s each on 8 vCPUs (AMD EPYC).", "RPBE points that settle a minimum, and its search for lower states, in the DFT code, 4 runs (97 atoms): 37 to 59 s each on one H100.", "RPBE points that settle a saddle, and its search for lower states, in the DFT code, 4 runs (97 atoms): 42 to 76 s each on one H100.", "RPBE single point of a clean slab, with the search for lower states, in the DFT code (96 atoms): 333 s on 16 vCPUs (AMD EPYC).", "RPBE states of a free atom in the DFT code (1 atoms): 13 s on 8 vCPUs (AMD EPYC).", "RPBE single points for the adatom's vibrations in the DFT code, 6 runs (97 atoms): 41 to 66 s each on one H100.", "r²SCAN+rVV10 single point of a clean slab, with the search for lower states, in the DFT code (96 atoms): 935 s on 16 vCPUs (AMD EPYC).", "r²SCAN+rVV10 states of a free atom in the DFT code (1 atoms): 39 s on 8 vCPUs (AMD EPYC).", "r²SCAN+rVV10 points that settle a minimum, and its search for lower states, in the DFT code, 3 runs (97 atoms): 66 to 87 s each on one H100.", "r²SCAN+rVV10 points that settle a saddle, and its search for lower states, in the DFT code, 4 runs (97 atoms): 77 to 98 s each on one H100."]}